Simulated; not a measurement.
{"formula": "Ni3Ga", "space_group": "I4/mmm", "property": "plasma frequency and Fermi velocity", "method": {"name": "r²SCAN", "program": "The DFT code and BoltzTraP2 26.3.1", "known_error": "In our tests on 28 metals, its plasma frequencies missed the measured ones by 13% in the median and were mostly too high, most of all in the magnets Fe and FeSn, at 1.7 and 2.6 times the measured."}, "notes": ["BoltzTraP2 interpolated the bands from 399 irreducible k-points. The sums over the Fermi surface are at 300 K, without spin–orbit coupling. The plasma frequency is Drude's, unscreened. All electrons are taken to have one mean free path λ, which isn't calculated. Correlations that make electrons heavier are left out.", "These are the figures of the magnetic order that is given, and can change much with that order."], "caution": "The crystal's structure or ground state is in some doubt; see the notes after the results.", "structure": {"cell": {"a": 3.611, "c": 6.799}, "sites": [["Ni", "2a", 0, 0, 0], ["Ni", "4d", 0, 0.5, 0.25], ["Ga", "2b", 0, 0, 0.5]], "relaxed_in": "r²SCAN", "starting_structure": "a calculated one from the Alexandria database"}, "values": {"plasma_frequency_eV": 5.07, "rms_fermi_velocity_1e5_m_per_s": 2.7, "resistivity_times_mean_free_path_1e-16_ohm_m2": 8.09, "lowest_plasma_frequency_eV": 4.52, "highest_plasma_frequency_eV": 6.01, "resistivity_times_mean_free_path_along_best_axis_1e-16_ohm_m2": 6.59, "resistivity_times_mean_free_path_along_worst_axis_1e-16_ohm_m2": 9.13, "spin_polarisation_of_current_percent": 50}, "ground_state": {"method": "r²SCAN", "program": "dft", "energy_above_hull_meV_per_atom": 31, "magnetic_order": "ferromagnetic", "kind_of_order_is_decided_in_this_method": false}, "notes_on_the_results": {"notes": ["The plasma frequency is 4.52 eV in the ab plane and 6.01 along c, with a root mean square of 5.07.", "The resistivity times λ is 9.13 × 10⁻¹⁶ Ω m² in the ab plane and 6.59 along c, with a harmonic mean of 8.09.", "The mean plasma frequency is 4.39 eV for the majority spin and 2.54 eV for the minority spin, which add in squares. In these sums the two spins have 0.18 and 1.31 states per eV and atom, with root-mean-square velocities of 6.65 and 1.44 × 10⁵ m/s. With one relaxation time, the current's spin polarisation is 50%, in favour of the majority spin.", "The remaining notes are on the crystal's structure and ground state.", "The crystal lies 31 meV per atom above another structure of this formula, one from the Materials Project in space group Pm-3m.", "The magnetic order is undecided, since the lowest states are too close to rank with confidence. DFT often gives a metal weak moments that the real one lacks, so this one's may not be real."]}, "run_times": {"this_property": ["r²SCAN single point with band energies (4 atoms, 4,800 k-points, bands at 153 k-points, spin-polarised): 35 s on 4 vCPUs (AMD EPYC).", "r²SCAN single point with band energies, 2 runs (4 atoms, 4,800 k-points, spin-polarised): 8 s (bands at 399 k-points) and 14 s (bands at 320 k-points) on 16 vCPUs (AMD EPYC).", "BoltzTraP2, band interpolation and Boltzmann transport, 2 runs (4 atoms, 10 bands): 23 s (153 irreducible k-points) and 23 s (399 irreducible k-points) on 4 vCPUs (AMD EPYC).", "Together these used 11 vCPU-minutes."]}}